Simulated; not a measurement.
{"formula": "Ba3SiF", "space_group": "C2/m", "property": "plasma frequency and Fermi velocity", "method": {"name": "r²SCAN+rVV10", "program": "The DFT code and BoltzTraP2 26.3.1", "known_error": "In our tests on 28 metals, its plasma frequencies missed the measured ones by 13% in the median and were mostly too high, most of all in the magnets Fe and FeSn, at 1.7 and 2.6 times the measured."}, "notes": ["BoltzTraP2 interpolated the bands from 432 irreducible k-points. The sums over the Fermi surface are at 300 K, without spin–orbit coupling. The plasma frequency is Drude's, unscreened. All electrons are taken to have one mean free path λ, which isn't calculated. Correlations that make electrons heavier are left out.", "These are the figures of the magnetic order that is given, and can change much with that order.", "The remaining notes are on the crystal's structure and ground state.", "r²SCAN+rVV10 can give a metal moments that are too large, or that the real one lacks, and can choose the wrong order."], "caution": "The crystal's structure or ground state is in some doubt; see the notes after the results.", "structure": {"cell": {"a": 14.701, "b": 4.885, "c": 12.144, "beta": 123.17}, "sites": [["Ba", "4i", 0.1116, 0, 0.4275], ["Ba", "4i", 0.3444, 0, 0.1583], ["Ba", "4i", 0.3676, 0, 0.8363], ["Si", "4i", 0.0485, 0, 0.9351], ["F", "4i", 0.325, 0, 0.5921]], "relaxed_in": "r²SCAN+rVV10", "starting_structure": "a calculated one from the Alexandria database"}, "values": {"plasma_frequency_eV": 1.02, "rms_fermi_velocity_1e5_m_per_s": 2.17, "resistivity_times_mean_free_path_1e-16_ohm_m2": 112, "lowest_plasma_frequency_eV": 0.9, "highest_plasma_frequency_eV": 1.15, "resistivity_times_mean_free_path_along_best_axis_1e-16_ohm_m2": 86.3, "resistivity_times_mean_free_path_along_worst_axis_1e-16_ohm_m2": 149, "spin_polarisation_of_current_percent": 33}, "ground_state": {"method": "r²SCAN+rVV10", "program": "dft", "energy_above_hull_meV_per_atom": 96, "magnetic_order": "ferromagnetic", "kind_of_order_is_decided_in_this_method": false}, "notes_on_the_results": {"notes": ["The plasma frequency is 1.15 eV along b, 0.98 at 2° from a and 0.90 at 2° from the normal to the ab plane, with a root mean square of 1.02.", "The resistivity times λ is 86.3 × 10⁻¹⁶ Ω m² along b, 117 at 6° from a and 149 at 6° from the normal to the ab plane, with a harmonic mean of 112.", "The mean plasma frequency is 0.83 eV for the majority spin and 0.59 eV for the minority spin, which add in squares. In these sums the two spins have 0.27 and 0.04 states per eV and atom, with root-mean-square velocities of 1.90 and 3.49 × 10⁵ m/s. With one relaxation time, the current's spin polarisation is 33%, in favour of the majority spin.", "The remaining notes are on the crystal's structure and ground state.", "The crystal's strongest bonds, judged by their lengths, formed layers before its relaxation, and now form a three-dimensional network.", "The magnetic order is undecided, since a rougher run with opposed spins, which are slight within the atomic spheres, ended near or below parallel spins and wasn't followed up."]}, "run_times": {"this_property": ["r²SCAN+rVV10 single point with band energies, 5 runs (10 atoms, 240 k-points, spin-polarised): from 16 s (bands at 58 k-points) to 75 s (bands at 432 k-points) on 16 vCPUs, summing to 2.8 min.", "BoltzTraP2, band interpolation and Boltzmann transport, 3 runs (10 atoms, 10 bands): from 2 s (58 irreducible k-points) to 3 s (432 irreducible k-points) on 4 vCPUs (Intel Xeon), summing to 7 s.", "Together these used 45 vCPU-minutes."]}}